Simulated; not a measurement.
{"formula": "SrZnZr2N4", "space_group": "Cmcm", "property": "effective masses", "method": {"name": "r²SCAN without spin–orbit coupling or phonons, as the bare bands' conductivity masses, averaged over each edge's carriers at 300 K", "program": "The DFT code and BoltzTraP2 26.3.1", "known_error": "In our tests against HSE06 with spin–orbit coupling, r²SCAN's mean masses were 8% off for the electrons of 12 semiconductors and 13% off for the holes of nine, which were mostly too light."}, "notes": ["A carrier's mass is the harmonic mean over directions.", "The distance to the next band is the least at one k-point, among the states within 0.1 eV of the edge.", "Coordinates of k are in the reciprocal axes of the conventional cell."], "structure": {"cell": {"a": 3.337, "b": 11.156, "c": 11.393}, "sites": [["Sr", "4c", 0, 0.1013, 0.25], ["Zn", "4c", 0, 0.835, 0.25], ["Zr", "8f", 0, 0.366, 0.0504], ["N", "4a", 0, 0, 0], ["N", "4c", 0, 0.4302, 0.25], ["N", "8f", 0, 0.2589, 0.6032]], "relaxed_in": "r²SCAN", "starting_structure": "a calculated one from the Alexandria database"}, "values": {"electron_mass_mₑ": 0.59, "electron_masses_by_direction_mₑ": {"along a": 0.32, "along b": 0.77, "along c": 1.4}, "electron_density_of_states_mass_mₑ": 0.69, "effective_density_of_conduction_states_at_300_K_per_cm3": 1.4e+19, "conduction_bottom_at": "zone-boundary point k = (0, 1, 0)", "distance_to_the_next_conduction_band_eV": 0.19, "hole_mass_mₑ": 1.4, "hole_masses_by_direction_mₑ": {"along a": 1.0, "along c": 1.2, "along b": 3.4}, "hole_density_of_states_mass_mₑ": 1.7, "effective_density_of_valence_states_at_300_K_per_cm3": 5.6e+19, "valence_top_at": "Γ", "distance_to_the_next_valence_band_eV": 0.0}, "ground_state": {"method": "r²SCAN", "program": "dft", "energy_above_hull_meV_per_atom": 0, "magnetic_order": "none"}, "notes_on_the_results": {"notes": ["The remaining notes are on the crystal's structure and ground state.", "At its size, the gap in r²SCAN is typically 20 to 40% too narrow, by our tests, and can be under half the real one."]}, "run_times": {"this_property": ["r²SCAN single point with band energies, 6 runs (16 atoms, 108 k-points): from 9 s (bands at 54 k-points) to 24 s (bands at 320 k-points) on 16 vCPUs (AMD EPYC), summing to 1.8 min.", "BoltzTraP2, band interpolation and Boltzmann transport (16 atoms, 6 bands, 695 irreducible k-points): 24 s on 4 vCPUs (AMD EPYC).", "Together these used 30 vCPU-minutes."]}}